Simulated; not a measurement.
{"title": "On bare bixbyite In₂O₃(111), Al(CH₃)₃ converts the oxide: one In atom leaves with CH₃ ligands, and the rest of the reagent stays", "sort": "conversion", "process": "A model of a step in thermal atomic layer etching. Materials and reagents are varied systematically, so this pair needn't be a known or workable etch.", "surface": "bare bixbyite In₂O₃(111). The reacting atom is one of the top In atoms, chosen for its low coordination. It starts with 5 O as neighbours.", "notation": "Each energy is that of its equation's right side less the left, so it's negative where energy is released. What isn't in square brackets is a gas.", "series": [{"series": "On oxides, Al(CH₃)₃ converts the oxide: a metal atom leaves with CH₃ ligands, and the rest of the reagent stays", "what_changes": "the surface", "here": "bare bixbyite In₂O₃(111)"}, {"series": "On the (111) face of a bixbyite oxide, Al(CH₃)₃ converts the oxide: a metal atom leaves with CH₃ ligands, and the rest of the reagent stays", "what_changes": "the compound", "here": "In₂O₃"}, {"series": "On bare bixbyite In₂O₃(111), a reagent converts the oxide: one In atom leaves with CH₃ ligands, and the rest of the reagent stays", "what_changes": "the reagent", "here": "Al(CH₃)₃"}, {"series": "On bare bixbyite In₂O₃(111), M(CH₃)₃ converts the oxide: one In atom leaves with CH₃ ligands, and the rest of the reagent stays", "what_changes": "the central atom M", "here": "Al"}], "method": {"slab": "The slab was cut from the bulk crystal, with 3 trilayers, of which the lowest is held. Its back is bare and relaxed. For this record DFT relaxed all but the 40 held atoms of the slab's 120 (In₄₈O₇₂), in a periodic cell of 14.32 by 14.32 Å at 120° (1.78 nm²) that is 27.5 Å high.", "dft": "Plane-wave PAW DFT in our DFT code, with a cutoff of 570 eV (around which the plane waves fade out), the Γ point alone, Gaussian smearing of 0.02 eV and a dipole correction. Each gas is one molecule in a box, at the same cutoff. Structures were converged on r²SCAN+rVV10's own forces, to 0.03 eV/Å unless a doubt says otherwise, by our optimiser, in which a learned potential only chooses the next point. Each energy is then a single point with a search for lower electronic states, magnetic ones included. The values in HSE06-D3(BJ), rev-vdW-DF2, RPBE and ωB97M-V are such single points on r²SCAN+rVV10's structures, and not those methods' own minima or saddles. RPBE has no dispersion term, so can put a state that dispersion binds, as it does a large adsorbed molecule, far too high.", "search": "Each changed surface was searched with the potential PET-MAD-S 1.6, learned from r²SCAN without spin, with D3(BJ) added, in 432 relaxations from random starts, short hot dynamics, ligands placed anew and hops of anions. Only forms in which every ligand is whole and bonded to some metal atom or the new centre, and no other metal atom has moved by over 1.6 Å, were counted. Those counts include a deeper search, from new starts and with more moves of anions, for the surface with 1 Al in place of its In atom. Molecules' shapes and spins were searched with the learned potential OrbMol-v2. DFT relaxed the lowest one or few of each, and its own lowest is given. A lower form may exist."}, "known_errors": ["This sort of step hasn't been checked against measurements on surfaces.", "A search with twice the effort and another seed led DFT to a form of one of the changed surfaces over 0.1 eV lower in 11 of 46 repeated cases (by up to 1.33 eV). Those repeats were made without any deeper search. On halides, slabs with 1.5 to 2.1 times the atoms changed 12 cases' energies by 0.076 eV on average (2.1% of their mean size), and by at most 0.22. VASP, on the same structures and where it found the same total moments, changed 26 cases' energies by 0.035 eV on average (1.3% of their mean size), and by at most 0.18. A finer k-mesh changed 24 cases' energies by 0.007 eV on average (0.2% of their mean size), and by at most 0.08.", "With two or more ligands on the atom, one search alone can miss a far lower form. ", "Molecules and crystals passed our check of the changes between like cases, against measured or tabulated enthalpies, which include the vibrations that these energies lack. r²SCAN+rVV10's mean errors, with their shares of the enthalpies' mean size, were 0.17 eV (5%) for 19 sublimations of halides, 0.10 eV (9%) for 13 gaseous dimers and adducts, 0.31 eV (33%) for 9 gas reactions that each exchange two to four F for Cl (half of it from InF₃ alone) and 0.33 eV (35%) for 4 reactions that form gaseous acetylacetonates. In the first two groups its values mostly lie above the enthalpies. On r²SCAN+rVV10's structures the four shares were 4, 8, 50 and 52% in HSE06-D3(BJ); 11, 10, 39 and 46% in rev-vdW-DF2; 43, 42, 41 and 53% in RPBE; 4, 5, 35 and 24% in ωB97M-V.", "Energies are electronic ones, extrapolated to no smearing, with no zero-point, thermal or entropy terms and no spin–orbit coupling. They hold for this slab and coverage, and the slab's size wasn't varied for this case.", "These are differences between minima. No barrier was calculated, nor any decomposition of the ligands, and each gas is the one written molecule, though some would condense or form larger ones.", "A conversion counts from the free reagent and the bare surface, so it includes the binding of all that stays. The merely adsorbed reagent may lie far lower, so a negative value doesn't show that the oxide is etched."], "values": [{"quantity": "energy of the conversion", "definition": "[the starting surface] + Al(CH₃)₃ → [the surface with 1 Al in place of its In atom] + In(CH₃)₃", "eV": {"r²SCAN+rVV10": -1.47, "HSE06-D3(BJ)": -1.54, "rev-vdW-DF2": -1.7, "RPBE": -1.77, "ωB97M-V": -1.61}, "agreement": "The 4 methods with dispersion agree on the sign, and span 0.23 eV, or 16% of r²SCAN+rVV10's value. RPBE, without dispersion, has the same sign as r²SCAN+rVV10."}], "states": {"about": "All of these are r²SCAN+rVV10's, unless a key names another method. An atom's number is its place in the cell, and a bonded neighbour is any atom within about 1.3 times the sum of the covalent radii. A slab's gap and edges are those of the whole thin slab at its k-points, surface states and underside included, so they aren't the material's own. Where a molecule has no bound empty level, its LUMO is a state of its box. The dipole is the whole cell's, and is positive where its positive end is on top. Numbers differ from state to state. Positions are those of the reacting atom, its ligands and their bonded neighbours, or of the atoms around a vacancy, with the vacuum along +z.", "each": [{"state": "the starting surface", "formula": "In₄₈O₇₂", "bonded_neighbours_Å": {"In107": "O116 2.10, O78 2.13, O109 2.13, O110 2.15, O89 2.30"}, "bonds_that_tie_it_to_the_surface_Å": {"In107": [2.1, 2.13, 2.13, 2.15, 2.3]}, "bader_charges_e": {"In107": 1.91}, "gap_eV": {"r²SCAN+rVV10": 1.42, "HSE06-D3(BJ)": 2.39}, "band_edges_from_the_vacuum_eV": {"r²SCAN+rVV10": {"highest_filled": -6.51, "lowest_empty": -5.09}, "HSE06-D3(BJ)": {"highest_filled": -7.19, "lowest_empty": -4.8}}, "dipole_e_Å": 0.0, "positions_Å": "O78 5.51 3.12 10.99; O89 3.23 4.23 12.35; In107 5.17 3.21 13.09; O109 6.97 2.15 13.48; O110 5.53 5.29 13.48; O116 3.66 1.83 13.58"}, {"state": "Al(CH₃)₃", "formula": "AlC₃H₉", "bonded_neighbours_Å": {"Al1": "C2 1.95, C10 1.95, C6 1.95"}, "bader_charges_e": {"Al1": 2.35, "C10": -0.75}}, {"state": "the surface with 1 Al in place of its In atom", "formula": "AlIn₄₇O₇₂", "bonded_neighbours_Å": {"Al120": "O78 1.84, O115 1.85, O108 1.89, O109 1.91, O89 2.22"}, "bonds_that_tie_it_to_the_surface_Å": {"Al120": [1.84, 1.85, 1.89, 1.91, 2.22]}, "bader_charges_e": {"Al120": 2.57}, "gap_eV": {"r²SCAN+rVV10": 1.41, "HSE06-D3(BJ)": 2.39}, "band_edges_from_the_vacuum_eV": {"r²SCAN+rVV10": {"highest_filled": -6.45, "lowest_empty": -5.03}, "HSE06-D3(BJ)": {"highest_filled": -7.12, "lowest_empty": -4.73}}, "dipole_e_Å": 0.04, "positions_Å": "O78 5.48 3.14 11.03; O89 3.28 4.21 12.30; O108 6.79 2.30 13.29; O109 5.55 5.02 13.31; O115 3.91 1.94 13.30; Al120 5.19 3.20 12.84"}, {"state": "In(CH₃)₃", "formula": "InC₃H₉", "bonded_neighbours_Å": {"In1": "C2 2.17, C6 2.17, C10 2.17"}, "bader_charges_e": {"In1": 1.23, "C2": -0.38, "C6": -0.38, "C10": -0.38}, "homo_lumo_gap_eV": {"r²SCAN+rVV10": 4.75, "HSE06-D3(BJ)": 5.39}, "positions_Å": "In1 8.43 8.09 9.14; C2 8.42 7.05 7.24; H3 7.56 6.39 7.13; H4 8.43 7.76 6.41; H5 9.33 6.44 7.15; C6 7.10 7.49 10.75; H7 7.69 7.10 11.58; H8 6.54 8.35 11.11; H9 6.40 6.72 10.43; C10 9.79 9.75 9.46; H11 9.27 10.59 9.92; H12 10.58 9.44 10.15; H13 10.25 10.08 8.53"}]}, "run_times": ["r²SCAN+rVV10 relaxation in our DFT code, with the learned potential PET-MAD choosing the steps, 2 runs (120 atoms): 39 to 43 s each on 16 vCPUs (AMD EPYC).", "r²SCAN+rVV10 single point in our DFT code, with a search for lower electronic states, 2 runs (120 atoms): 70 to 78 s each on 16 vCPUs (AMD EPYC).", "search for low forms with the learned potential PET-MAD and D3(BJ), 3 runs (120 to 122 atoms): 1,758 to 3,387 s each on 16 vCPUs (AMD EPYC).", "search for low forms with the learned potential PET-MAD and D3(BJ), 2 runs (120 to 122 atoms): 1,525 to 2,192 s each on 32 vCPUs (AMD EPYC).", "rev-vdW-DF2 single point in our DFT code, with a search for lower electronic states, 2 runs (120 atoms): 56 to 71 s each on 16 vCPUs (AMD EPYC).", "RPBE single point in our DFT code, with a search for lower electronic states, 2 runs (120 atoms): 35 to 46 s each on 16 vCPUs (AMD EPYC).", "HSE06-D3(BJ) single point in our DFT code, with a search for lower electronic states (120 atoms): 15 s on one H100.", "ωB97M-V single point in our DFT code, with a search for lower electronic states, 2 runs (120 atoms): 31 to 36 s each on one H200.", "search for a molecule's low forms with the learned potential OrbMol-v2, 2 runs (13 atoms): 16 to 18 s each on 8 vCPUs (AMD EPYC).", "r²SCAN+rVV10 relaxation of a molecule in our DFT code, with the learned potential OrbMol-v2 choosing the steps, 2 runs (13 atoms): 20 to 21 s each on 16 vCPUs (AMD EPYC).", "r²SCAN+rVV10 single point of a molecule in our DFT code, with a search for lower electronic states, 2 runs (13 atoms): 50 to 53 s each on 8 vCPUs (AMD EPYC).", "rev-vdW-DF2 single point of a molecule in our DFT code, with a search for lower electronic states, 2 runs (13 atoms): 32 to 33 s each on 8 vCPUs (AMD EPYC).", "RPBE single point of a molecule in our DFT code, with a search for lower electronic states, 2 runs (13 atoms): 19 s each on 8 vCPUs (AMD EPYC).", "HSE06-D3(BJ) single point of a molecule in our DFT code, with a search for lower electronic states (13 atoms): 41 s on 8 vCPUs (AMD EPYC).", "a run of our DFT code that needed more memory (13 atoms): 31 s on 8 vCPUs (AMD EPYC).", "ωB97M-V single point of a molecule in our DFT code, with a search for lower electronic states, 2 runs (13 atoms): 19 to 29 s each on one H200.", "HSE06-D3(BJ) single point in our DFT code, with a search for lower electronic states (120 atoms): 16 s on one H200.", "HSE06-D3(BJ) single point of a molecule in our DFT code, with a search for lower electronic states (13 atoms): 15 s on one H200."]}